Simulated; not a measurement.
{"formula": "MnGeI4", "space_group": "C2/m", "property": "relaxed structure and formation energy", "method": {"name": "r²SCAN+U+rVV10 (U = 1.7 eV on Mn)", "program": "our DFT code", "known_error": "On oxides and halides with a U in our tests, it missed measured formation enthalpies by 0.03 eV per atom and volumes by 2% on average. Its competing phases and elements may have used any of our builds. Put on one zero, their energies agreed within 0.13 meV per atom in nine of ten, but about one magnetic run in fifty ended in another state."}, "notes": ["A learned potential took the relaxation's first steps, and DFT finished it. No distortion of lower symmetry was looked for, except any that an order of spins or orbitals brings, so the crystal may be unstable against one.", "The values with spin–orbit coupling rest on a further run, with no atom moved and the spins started along c. All the others leave it out. In our tests on six compounds, our DFT code and VASP differed by 0.01 eV per atom on average in the coupling's effect on the formation energy.", "The hull is built from a list of measured and predicted phases of these elements, in the same method. Most of those were relaxed by a learned potential and then loosely by DFT, which in a few left the potential's cell as it was.", "The energies of the metals with a U, and of O₂, F₂ and Cl₂, each have a shift that is fitted to measured formation enthalpies.", "A label such as I1 counts that element's sites, in the structure's order.", "Our list of phases has no other structure of this formula, so none was compared.", "Its gap is called direct or indirect in the zone of the magnetic cell, which is twice as large as the crystal's primitive cell and folds its bands.", "In our tests on five chlorides and bromides, the gap in r²SCAN with a U was up to 1.5 eV too narrow.", "r²SCAN+U+rVV10 can choose the wrong magnetic order, or give one to a crystal that really has none."], "structure": {"cell": {"a": 15.511, "b": 4.181, "c": 7.278, "beta": 117.81}, "sites": [["Mn", "2a", 0, 0, 0], ["Ge", "2d", 0, 0.5, 0.5], ["I", "4i", 0.1251, 0, 0.799], ["I", "4i", 0.3773, 0, 0.7173]], "relaxed_in": "r²SCAN+U+rVV10 (U = 1.7 eV on Mn)", "before_relaxation": {"source": "a calculated one from the Alexandria database", "space_group": "C2/m", "cell": {"a": 16.655, "b": 4.212, "c": 7.383, "beta": 116.23}, "sites": [["Mn", "2a", 0, 0, 0], ["Ge", "2d", 0, 0.5, 0.5], ["I", "4i", 0.1143, 0, 0.793], ["I", "4i", 0.3891, 0, 0.7312]]}}, "values": {"formation_energy_eV_per_atom": -0.576, "energy_above_hull_meV_per_atom": 1, "band_gap_eV": 2.49, "gap_is_direct": false, "least_direct_gap_eV": 2.51, "density_g_per_cm3": 5.05, "volume_Å3_per_atom": 34.79, "magnetic_order": "antiferromagnetic", "kind_of_order_is_decided_in_this_method": true, "net_moment_μB_per_formula_unit": 0.0, "formation_energy_with_spin_orbit_eV_per_atom": -0.56, "band_gap_with_spin_orbit_eV": 2.39, "dimensions_of_bonding": 2, "is_polar": false, "nearest_neighbours_Å": {"Mn–I": 2.92, "Ge–I": 2.99}, "neighbours": {"Mn": "6 I (2 at 2.92 and 4 at 2.93 Å) [MnI₆ octahedron]", "Ge": "6 I at 2.99 Å [GeI₆ octahedron]", "I1": "1 Mn at 2.92 Å and 2 Ge at 2.99 Å", "I2": "2 Mn at 2.93 Å and 1 Ge at 2.99 Å"}, "lowest_mixture_of_other_formulas": [{"formula": "GeI2", "space_group": "R-3m", "share_of_atoms": 0.5, "formation_energy_eV_per_atom": -0.307, "structure_is_from": "the Materials Project"}, {"formula": "MnI2", "space_group": "P-3m1", "share_of_atoms": 0.5, "formation_energy_eV_per_atom": -0.848, "structure_is_from": "the Materials Project"}], "energy_above_that_mixture_meV_per_atom": 1}, "notes_on_the_results": {"notes": ["Through its 6 I, Mn shares edges with 2 Mn and 4 Ge. Through its 6 I, Ge shares edges with 4 Mn and 2 Ge.", "The strongest bonds, judged by their lengths, form layers, and the shortest contact between those is I–I at 4.17 Å.", "The formation energy is relative to Mn's fitted energy, diamond Ge and solid I₂.", "Occupations of the d shells' natural orbitals, out of 1 for each spin, with U = 1.7 eV on Mn: Mn, majority 1.00 × 5 and minority 0.11 × 2, 0.03, 0.02 × 2."]}, "run_times": {"relaxation_and_ground_state": ["The learned potential PET-OMat, first guess at the structure, which DFT may not use (6 atoms): 11 s on 4 vCPUs (AMD EPYC).", "Our DFT code, r²SCAN+U+rVV10 single point, 13 runs (spin-polarised): from 10 s (6 atoms, 36 k-points, light settings) to 26 s (6 atoms, 48 k-points) on 4 vCPUs (Intel Xeon), summing to 3.3 min.", "Our DFT code, r²SCAN+U+rVV10 single point, 3 runs (12 atoms, spin-polarised, light settings): from 5 s (40 k-points) to 23 s (48 k-points) on 16 vCPUs, summing to 40 s.", "Our DFT code, r²SCAN+U+rVV10 relaxation, 5 runs (spin-polarised): from 6 s (6 atoms, 48 k-points, 2 steps) to 32 s (6 atoms, 200 k-points, 4 steps) on 16 vCPUs, summing to 98 s.", "Our DFT code, r²SCAN+U+rVV10 single point with band energies, 4 runs (12 atoms, spin-polarised): from 5 s (25 k-points, bands at 12 k-points) to 37 s (120 k-points, bands at 15 k-points) on 16 vCPUs, summing to 1.7 min.", "Our DFT code, r²SCAN+U+rVV10+SOC single point with band energies (12 atoms, 25 k-points, bands at 12 k-points): 33 s on 16 vCPUs (Intel Xeon).", "Together these used 87 vCPU-minutes."]}}